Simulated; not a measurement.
{"formula": "MgPdIn", "space_group": "I4mm", "property": "Bader charges", "method": {"name": "r²SCAN, with Bader's analysis of the density", "program": "our DFT code", "known_error": "In our tests on over 100 crystals, our DFT code's and VASP's mean charges of an element differed by 0.01 e in the median, and by about 0.3 e at most, in perchlorates, where our DFT code's match a calculation with all the electrons."}, "notes": ["A Bader charge is not an oxidation state: in a salt it's usually smaller, and in an alloy it also counts how the atoms share the space.", "Our own script averages the atoms' charges, and gives any maximum of the density on a bond between two like atoms of a non-metal or metalloid to those atoms.", "Electrons between the atoms, as in an electride, count as an atom's unless the density has a maximum there."], "structure": {"cell": {"a": 3.408, "c": 9.309}, "sites": [["Mg", "2a", 0, 0, 0], ["Pd", "2a", 0, 0, 0.3537], ["In", "2a", 0, 0, 0.6891]], "relaxed_in": "r²SCAN", "starting_structure": "a calculated one from the Alexandria database"}, "values": {"mean_charges_e": {"Mg": 1.58, "Pd": -1.3, "In": -0.27}, "mean_basin_volumes_Å3": {"Mg": 5.9, "Pd": 24.5, "In": 23.6}}, "ground_state": {"method": "r²SCAN", "program": "our DFT code", "energy_above_hull_meV_per_atom": 16, "magnetic_order": "none"}, "run_times": {"this_property": ["Our DFT code, r²SCAN single point with Bader charges (3 atoms, 4,000 k-points): 18 s on 4 vCPUs (AMD EPYC)."]}}